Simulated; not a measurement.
{"formula": "ZnMn2O4", "space_group": "Cm", "property": "band gap", "method": {"name": "HSE06, without phonons or spin–orbit coupling", "program": "dft", "known_error": "In our tests on 44 magnetic insulators of 3d metals, HSE06 missed the measured gap, mostly an edge of absorption, by 0.7 eV on average, and was usually too wide."}, "notes": ["Whether the gap is direct is judged in the zone of the magnetic cell, which is twice as large as the crystal's primitive cell and folds its bands.", "The remaining notes are on the crystal's structure and ground state.", "r²SCAN+U can choose the wrong magnetic order, or give one to a crystal that really has none.", "With a U, an order of the d orbitals can distort a crystal far more than it really does."], "values": {"band_gap_eV": 2.0, "gap_type": "indirect", "least_direct_gap_eV": 2.23, "sizes_of_the_largest_moments_within_atomic_spheres_μB": {"Mn": 3.98, "O": 0.12}}, "measured": ["Measured on ZnMn2O4 (spinel, I41/amd): band gap 1.7 eV (p-type)."], "structure": {"cell": {"a": 10.178, "b": 6.029, "c": 6.046, "beta": 125.49}, "sites": [["Zn", "2a", 0, 0, 0], ["Zn", "2a", 0.374, 0, 0.6035], ["Mn", "2a", 0.3749, 0, 0.1032], ["Mn", "2a", 0.7505, 0, 0.205], ["Mn", "4b", 0.1247, 0.2508, 0.6008], ["O", "2a", 0.1275, 0, 0.4021], ["O", "2a", 0.1441, 0, 0.885], ["O", "2a", 0.6026, 0, 0.3195], ["O", "2a", 0.6191, 0, 0.7952], ["O", "4b", 0.3609, 0.2261, 0.8582], ["O", "4b", 0.3898, 0.2212, 0.348]], "relaxed_in": "r²SCAN+U (U = 1.7 eV on Mn)", "starting_structure": "a calculated one from the Alexandria database"}, "ground_state": {"method": "r²SCAN+U", "program": "dft", "energy_above_hull_meV_per_atom": 49, "band_gap_eV": 0.76, "magnetic_order": "antiferromagnetic"}, "notes_on_the_results": {"notes": ["The remaining notes are on the crystal's structure and ground state.", "The crystal's relaxation began in space group R3m with 14 atoms in the primitive cell, and didn't keep that symmetry.", "The crystal lies 49 meV per atom above another structure of this formula, a measured one (COD 9012842) in space group I4_1/amd."]}, "run_times": {"this_property": ["HSE06 single point with band energies (28 atoms, 24 k-points, bands at 3 k-points, spin-polarised): 57 s on 16 vCPUs (AMD EPYC)."]}}